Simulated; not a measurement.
{"formula": "Y2MgGeO6", "space_group": "R-3", "property": "lattice thermal conductivity", "of": {"temperature_K": 300}, "method": {"name": "the phonons' Boltzmann equation by relaxation times, with three-phonon and isotope scattering, and wave-like tunnelling between branches, on forces from r²SCAN", "program": "The DFT code and phono3py 4.13, with our own scripts for the force constants", "known_error": "In our tests near 300 K, some in PBEsol, crystals that were too anharmonic for this method or had imaginary modes came out at 0.3 to 4 times the measured value."}, "notes": ["The crystal is taken as perfectly ordered, and any mixing of its elements on one kind of site, as in a solid solution, would usually lower the conductivity, and greatly if their masses differ widely.", "Wavevectors q are in the reciprocal axes of the conventional cell.", "The remaining notes are on the crystal's structure and ground state.", "The gap in r²SCAN is typically 20 to 30% too narrow, by our tests."], "caution": "Some of these results are doubtful; see the notes after them.", "values": {"conductivity_W_per_m_K": null}, "structure": {"cell": {"a": 5.422, "c": 12.884}, "sites": [["Y", "6c", 0, 0, 0.2582], ["Mg", "3a", 0, 0, 0], ["Ge", "3b", 0, 0, 0.5], ["O", "18f", 0.0208, 0.4204, 0.2502]], "relaxed_in": "r²SCAN", "starting_structure": "a calculated one from the Alexandria database"}, "ground_state": {"method": "r²SCAN", "program": "dft", "energy_above_hull_meV_per_atom": 52, "magnetic_order": "none"}, "notes_on_the_results": {"notes": ["The conductivity isn't settled, since the fitted force constants give imaginary phonons, among them a long sound wave of 18i cm⁻¹ at q = (0, 2/9, 1/5) (in the Brillouin zone of R-3), with 69% of its kinetic energy on Y and 25% on O, so the crystal may be unstable at 0 K in this method, though the error from the fit or the k-points can be as large in a soft mode.", "With the imaginary modes simply left out, phono3py gives 1.6 W/(m K) at 300 K, as a mean over directions, with principal values from 1.3 to 2.0. That is by relaxation times and tunnelling, and without four-phonon scattering. It may be far off, and counts as no value. In our test in DFT, five real crystals with modes of up to 110i cm⁻¹ came out at 0.3 to 1.9 times their measured conductivities.", "A separate calculation of its harmonic spectrum, by frozen waves, found no imaginary mode at its own wavevectors.", "The remaining notes are on the crystal's structure and ground state.", "The crystal lies 52 meV per atom above another structure of this formula, one from our own calculations in space group P2_1/c."]}, "run_times": {"this_property": ["Drawing of randomly displaced supercells: 1 s on 4 vCPUs (AMD EPYC).", "r²SCAN single point, 144 runs: from 8 s (30 atoms, 9 k-points) to 36 s (50 atoms, 9 k-points) on 4 vCPUs (Intel Xeon), summing to 48 min.", "r²SCAN single point, 2 runs (50 atoms, 16 k-points): 5 to 8 s each on 16 vCPUs.", "r²SCAN DFPT permittivity and Born charges with their ground state (10 atoms, 98 k-points, further k-points of its own for the field's response): 9 s on 16 vCPUs (Intel Xeon).", "phono3py, harmonic phonons, after a fit of force constants to given forces (10 atoms, 1,215 q-points): 37 s on 16 vCPUs (AMD EPYC).", "phono3py, phonon Boltzmann transport by relaxation times with three-phonon scattering, after a fit of force constants to given forces (10 atoms, 1,215 q-points): 3.3 min on 16 vCPUs (AMD EPYC).", "Together these used 4.3 vCPU-hours."]}}